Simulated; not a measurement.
{"formula": "RbHI3", "space_group": "C2/m", "property": "orbital make-up of the electronic states", "method": {"name": "r²SCAN+rVV10, with Löwdin's projections of the states", "program": "our DFT code", "known_error": "In our tests on 61 crystals, our DFT code and VASP agreed within 0.05 eV on a centre and 1 point on a share nine times in ten, but another choice of orbitals often changes a share by 10 to 60% of itself, and typically moves a centre by 0.1 eV, or by 0.3 for an early metal's d and 0.7 for a metal's p."}, "notes": ["Our DFT code projects the states on free atoms' orbitals, made orthogonal by Löwdin's method, and our own script averages over energy, so counts and shares are approximate.", "A shell's centre is the mean energy of the middle 80% of its filled states, over all its element's atoms, and its marks are the means around their 10% and 90% points. Its count includes its share of the bonds, so a formally empty shell has one too.", "Energies are from the valence-band top, and states are counted down to −12 eV, or −17 for Rb 4p and I 5p. A shell may have gaps between its marks, so its centre is a mean and needn't be a level. Weight in a distant band can pull a mark far out, and the centre too.", "The shares of the highest filled and the lowest empty state are means over any states that are degenerate with them. Those within 0.3 eV can differ, since a flatter band nearby can outweigh that state.", "The rest of the states lies in shells that aren't named, such as most elements' outer s, or in no orbital, as between the atoms. Most metals' empty p shells aren't projected on, so their neighbours' counts and shares take in part of that weight.", "These states are calculated without spin–orbit coupling, which would split I 5p and Rb 4p.", "The remaining notes are on the crystal's structure and ground state.", "The gap of a halide in r²SCAN+rVV10 is typically 25 to 35% too narrow, by our tests.", "With spin–orbit coupling a gap in r²SCAN+rVV10 is usually too narrow, so it needn't be nearer the real one than the gap without."], "caution": "The crystal's structure or ground state is in some doubt; see the notes after the results.", "structure": {"cell": {"a": 12.977, "b": 6.643, "c": 11.13, "beta": 117.63}, "sites": [["Rb", "4i", 0.1335, 0, 0.327], ["H", "4i", 0.2087, 0, 0.8812], ["I", "4i", 0.1421, 0, 0.9809], ["I", "4i", 0.2571, 0, 0.7088], ["I", "4i", 0.4407, 0, 0.5799]], "relaxed_in": "r²SCAN+rVV10", "starting_structure": "a calculated one from the Alexandria database"}, "values": {"filled_shells": {"Rb 4p": {"electrons_per_atom": 6.0, "centre_eV": -10.12, "lower_mark_eV": -10.2, "upper_mark_eV": -10.1}, "H 1s": {"electrons_per_atom": 0.7, "centre_eV": -4.68, "lower_mark_eV": -4.9, "upper_mark_eV": -3.9}, "I 5p": {"electrons_per_atom": 5.3, "centre_eV": -1.38, "lower_mark_eV": -3.9, "upper_mark_eV": -0.4}}, "shares_within_0.3_eV_of_the_valence_band_top_percent": {"I 5p": 97, "the rest": 3}, "shares_within_0.3_eV_of_the_conduction_band_bottom_percent": {"I 5p": 92, "H 1s": 3, "the rest": 5}, "shares_of_the_highest_filled_state_percent": {"I 5p": 98, "the rest": 2}, "shares_of_the_lowest_empty_state_percent": {"I 5p": 91, "H 1s": 4, "the rest": 5}}, "ground_state": {"method": "r²SCAN+rVV10", "program": "our DFT code", "energy_above_hull_meV_per_atom": 82, "magnetic_order": "none"}, "notes_on_the_results": {"notes": ["The highest energy at which Rb 4p holds most of the states is −10.00 eV, and the next band begins 5.00 eV above that.", "The remaining notes are on the crystal's structure and ground state.", "The crystal's relaxation began in space group P-1 with 10 atoms in the primitive cell, and ended within 0.03 Å of the higher symmetry of space group C2/m.", "Started from a learned potential's guess instead, DFT relaxes the crystal into another form, with space group P-1 and 38.14 Å³ per atom, which is 38 meV per atom lower.", "Another structure of this formula, one from Alexandria in space group P-1, lies 38 meV per atom below the crystal."]}, "run_times": {"this_property": ["Our DFT code, r²SCAN+rVV10 single point with density of states (10 atoms, 60 k-points, 540-point k-mesh for the density of states): 68 s on 16 vCPUs (Intel Xeon)."]}}